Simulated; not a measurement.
{"formula": "Al", "space_group": "Fm-3m", "property": "barrier to an atom's migration", "of": {"atom": "Al", "mechanism": "interstitial", "path": "the easiest"}, "method": {"name": "r²SCAN in a supercell, on paths from nudged elastic bands in the learned potential PET-MAD", "program": "The DFT code, with UPET 0.3.1 and ASE 3.30 for the paths"}, "notes": ["The barrier is the least energy, above the lowest form of one isolated interstitial, at which the hops that were found join into an endless path. The energy to make the interstitial, its binding to other defects, and zero-point motion are left out.", "The supercell has 64 atoms and repeats every 11.3 Å, with the crystal's lattice held. The interstitial is neutral, since the crystal is a metal.", "The potential's own values, the hops' lengths, the neighbours at the saddle and the size corrections come from structures that the learned potential PET-MAD relaxed and DFT didn't. The potential was trained on r²SCAN.", "Each energy has its own size correction, for the strain between the defect and its periodic copies, which the potential finds in a cell of 256 atoms.", "Fixed settings of the search for hops, unless a run says otherwise: BFGS relaxes the defect's forms to 0.015 eV/Å or for 150 steps, whichever comes first. A band starts with 5 to 9 images between its ends, and has springs of 1 eV/Å² and the improved tangent. FIRE moves it to 0.3 eV/Å or for 25 steps, and then, with its top image climbing and looser limits for the others, to 0.04 eV/Å or for 80 steps. A band that passes a resting place is split there. A top image that hasn't settled is then moved on its own, by BFGS. A hop is given up if its ends relax to other places, if over 0.12 eV/Å is left on its top image, or if an atom jumps over 2.2 Å between images. In a larger cell BFGS relaxes each form and saddle to 0.01 eV/Å or for 110 steps, with a saddle kept from moving along its band. Any band still running 120 minutes into the search is stopped, and so is any relaxation at 180 minutes.", "Fixed settings of DFT's correction of a hop: it takes up to 10 quasi-Newton steps, which start from the potential's force constants and move no atom over 0.2 Å. They end once the next is predicted to change the energy by under 0.02 eV, or 0.06 after the last that is allowed, and that change is added. A saddle whose first forces reach 0.15 eV/Å (rms) is also tested by a step off it."], "caution": "Some of these results are doubtful; see the notes after them.", "structure": {"cell": {"a": 3.993}, "sites": [["Al", "4a", 0, 0, 0]], "relaxed_in": "r²SCAN", "starting_structure": "a measured one from the Crystallography Open Database"}, "values": {"barrier_eV": 0.17, "path_crosses_the_crystal": "in all three directions", "hops_calculated_in_DFT": [{"between": "two like forms of the interstitial", "atoms_move_by_Å": [1.14, 1.14, 1.12], "saddle_above_the_lowest_form_eV": 0.17}], "neighbours_of_the_atom_that_moves_farthest": {"at_the_limiting_saddle": "5 Al at 2.38 to 2.58 Å", "nearest_other_atom_there": "Al at 2.86 Å", "nearest_Al_when_it_is_on_its_lattice_site": "12 at 2.82 Å"}, "size_correction_in_the_barrier_eV": 0.04, "by_the_learned_potential_alone": {"barrier_eV": 0.1, "energies_along_the_limiting_hop_without_size_correction_eV": [0.0, 0.02, 0.04, 0.06, 0.04, 0.02, 0.0], "limiting_hop_bows_by_Å": 0.0}}, "measured": ["The measured activation energy for migration of its Al atoms is 1.31 eV, for self-diffusion, including the formation of vacancies, from 360 to 480 K (quoted by Hachet and Sauvage, arXiv:2209.14623, 2022).", "Another published value of the activation energy for migration of its Al atoms is 0.61 eV, for a jump into a vacancy (quoted by Clouet and Nastar, arXiv:cond-mat/0402505, 2004).", "An activation energy can include the energy of making or freeing the defect that moves, and is a mean over the paths that are taken."], "ground_state": {"method": "r²SCAN", "program": "dft", "energy_above_hull_meV_per_atom": 0, "magnetic_order": "none"}, "notes_on_the_results": {"notes": ["As the potential relaxes it, without DFT, the interstitial is a pair of Al atoms 2.35 Å apart, in place of one on a site of Al.", "For the saddle, DFT's energy is that of a structure which the potential relaxed and DFT didn't, since DFT's forces on it were already small.", "On the potential's interstitial and saddle, r²SCAN found forces of 0.06 eV/Å (rms). Relaxing the interstitial in r²SCAN moved atoms by up to 0.05 Å. That took 1 step for the interstitial.", "In the supercell the potential has 0.06 eV for the saddle that limits its own easiest path, and on the same structures, with no atom moved, a second potential, PET-OMat, has 0.13 eV.", "The search follows a limited number of forms and hops, and can miss a lower path. Of 4 candidate hops, 2 were followed to a saddle, and 1 of those proved to be several hops in a row.", "The remaining notes are on the crystal's structure and ground state.", "Learned potentials relaxed some other structures of this formula and put them higher, and DFT didn't calculate them, so one may still be lower."]}, "run_times": {"this_property": ["The learned potential PET-MAD, relaxations and nudged elastic bands for an interstitial's hops (65 atoms, at least 2 paths, minima and saddles relaxed again with 257 atoms): 2.9 min on 16 vCPUs (AMD EPYC).", "The learned potential PET-MAD, finite-difference Hessian to precondition DFT's steps, 2 runs (65 atoms): 88 s each on 4 vCPUs (AMD EPYC).", "r²SCAN single point, 3 runs (65 atoms, 4×4×4 k-mesh): 20 to 64 s each on 16 vCPUs (Intel Xeon), summing to 2.3 min.", "Together these used 96 vCPU-minutes."]}}